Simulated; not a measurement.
{"formula": "Ba2YbCu3O7", "space_group": "Pmmm", "property": "relaxed structure and formation energy", "method": {"name": "r²SCAN", "program": "dft", "known_error": "On oxides and halides in our tests, it missed measured formation enthalpies by 0.07 eV per atom and volumes by 1% on average."}, "notes": ["A learned potential took the relaxation's first steps, and DFT finished it. No distortion of lower symmetry was looked for, except any that an order of spins or orbitals brings, so the crystal may be unstable against one.", "The hull is built from a list of measured and predicted phases of these elements, in the same method. Most of those were relaxed by a learned potential and then loosely by DFT, which in a few left the potential's cell as it was.", "In our tests the cohesive energies of 22 transition metals missed by 0.4 eV per atom on average, and a compound carries its elements' errors in proportion.", "The states at the Fermi level are averaged over about 0.1 eV.", "A label such as Cu1 counts that element's sites, in the structure's order.", "The formation energy is relative to bcc Ba, fcc Yb, fcc Cu and O₂ molecules.", "Our list of phases has no other structure of this formula, so none was compared.", "r²SCAN binds trivalent Yb too weakly, by about 0.6 eV for each Yb atom beyond its usual error, and divalent YbCl₂ by 0.4, in our tests against measurement. It also puts Yb's filled 4f levels too high, which narrows the gap of a compound of divalent Yb or closes it. r²SCAN binds monovalent Cu in oxides too weakly against divalent Cu and the metal, by about 0.1 eV for each Cu atom in our test against measurement. So it makes Cu₂O unstable against CuO and Cu, though the real one is stable.", "r²SCAN can give a metal moments that are too large, or that the real one lacks, and can choose the wrong order."], "caution": "Some of these results are doubtful; see the notes after them.", "structure": {"cell": {"a": 3.801, "b": 3.858, "c": 11.616}, "sites": [["Ba", "2q", 0, 0, 0.3173], ["Yb", "1a", 0, 0, 0], ["Cu", "1h", 0.5, 0.5, 0.5], ["Cu", "2t", 0.5, 0.5, 0.1427], ["O", "1d", 0.5, 0, 0.5], ["O", "2r", 0, 0.5, 0.1197], ["O", "2s", 0.5, 0, 0.12], ["O", "2t", 0.5, 0.5, 0.3406]], "relaxed_in": "r²SCAN", "before_relaxation": {"source": "a calculated one from the Open Quantum Materials Database", "space_group": "Pmmm", "cell": {"a": 3.81, "b": 3.837, "c": 11.681}, "sites": [["Ba", "2q", 0, 0, 0.3105], ["Yb", "1a", 0, 0, 0], ["Cu", "1h", 0.5, 0.5, 0.5], ["Cu", "2t", 0.5, 0.5, 0.1404], ["O", "1d", 0.5, 0, 0.5], ["O", "2r", 0, 0.5, 0.1268], ["O", "2s", 0.5, 0, 0.1246], ["O", "2t", 0.5, 0.5, 0.3423]]}}, "values": {"formation_energy_eV_per_atom": -1.978, "energy_above_hull_meV_per_atom": 9, "cohesive_energy_eV_per_atom": 4.87, "band_gap_eV": 0.0, "states_at_fermi_level_per_eV_per_atom": 0.2, "unenhanced_sommerfeld_coefficient_mJ_per_K2_per_mol_of_atoms": 0.47, "density_g_per_cm3": 7.32, "volume_Å3_per_atom": 13.1, "magnetic_order": "antiferromagnetic", "kind_of_order_is_decided_in_this_method": true, "net_moment_μB_per_formula_unit": 0.0, "formation_energy_with_spin_orbit_eV_per_atom": -1.986, "band_gap_with_spin_orbit_eV": 0.0, "states_at_fermi_level_with_spin_orbit_per_eV_per_atom": 0.2, "dimensions_of_bonding": 3, "is_polar": false, "nearest_neighbours_Å": {"Cu–O": 1.85, "Yb–O": 2.36, "Ba–O": 2.72}, "neighbours": {"Ba": "10 O at 2.72 to 3.00 Å", "Yb": "8 O (4 at 2.36 and 4 at 2.38 Å) [YbO₈ cube]", "Cu1": "4 O (2 at 1.85 and 2 at 1.93 Å) [CuO₄ square]", "Cu2": "5 O (2 at 1.92, 2 at 1.95 and 1 at 2.30 Å) [CuO₅ square pyramid]", "O1": "2 Cu at 1.93 Å (180° apart) and 4 Ba at 2.85 Å", "O2 and O3": "2 Cu at 1.92 to 1.95 Å (164° apart), 2 Yb at 2.36 to 2.38 Å and 2 Ba at 2.98 to 3.00 Å", "O4": "2 Cu at 1.85 and 2.30 Å (180° apart) and 4 Ba at 2.72 Å"}, "shortest_distances_of_other_pairs_Å": {"Yb–Cu": 3.17, "Cu–Cu": 3.32, "Ba–Cu": 3.38, "Ba–Yb": 3.69, "Ba–Ba": 3.8, "Yb–Yb": 3.8}, "lowest_mixture_of_other_formulas": [{"formula": "Ba2YbCu4O8", "space_group": "Cmmm", "share_of_atoms": 0.577, "formation_energy_eV_per_atom": -1.829, "structure_is_from": "the Materials Project"}, {"formula": "Ba4YbCu3O9", "space_group": "Pm-3n", "share_of_atoms": 0.218, "formation_energy_eV_per_atom": -2.213, "structure_is_from": "the Materials Project"}, {"formula": "Ba2Cu3O6", "space_group": "P2/m", "share_of_atoms": 0.141, "formation_energy_eV_per_atom": -1.609, "structure_is_from": "Alexandria"}, {"formula": "Yb2O3", "space_group": "Ia-3", "share_of_atoms": 0.064, "formation_energy_eV_per_atom": -3.469, "structure_is_from": "the Materials Project"}], "energy_above_that_mixture_meV_per_atom": 9}, "notes_on_the_results": {"notes": ["The values with spin–orbit coupling rest on a further run, with no atom moved and the spins started along c. All the others leave it out. The coupling's change in the states at the Fermi level is only rough, above all near a band's edge, since its tetrahedra aren't corrected for the bands' curvature.", "Spin–orbit coupling's changes are from two runs, with it and without it. The run without it is a repeat from larger moments, since a first one ended in another state. The run without it has the ground state's energy to within 3 meV per atom, and no repeat with it ended clearly lower, though a few starts can't rule out a lower state.", "Through its 10 O, Ba shares faces with 4 Ba, 1 Yb and 4 Cu, edges with 1 Ba and 4 Cu, and corners with 6 Ba and 4 Yb. Through its 8 O, Yb shares faces with 2 Ba, edges with 4 Yb and 8 Cu, and corners with 8 Ba. Through its 4 O, Cu1 shares edges with 8 Ba, and corners with 4 Cu (Cu–O–Cu 180°). Through its 5 O, Cu2 shares faces with 4 Ba, edges with 4 Yb, and corners with 5 Cu (Cu–O–Cu 164 to 180°).", "With an open 4f shell on Yb, the crystal may really have a gap: in our tests r²SCAN left none in NaYbS₂, to which HSE06 gave 2.2 eV."]}, "run_times": {"relaxation_and_ground_state": ["r²SCAN single point, 7 runs (13 atoms): from 23 s (144 k-points, light settings) to 4.3 min (144 k-points, spin-polarised, light settings) on 4 vCPUs (AMD EPYC), summing to 16 min.", "r²SCAN single point, 11 runs (spin-polarised): from 48 s (26 atoms, 72 k-points, light settings) to 3.6 min (26 atoms, 300 k-points) on 16 vCPUs (AMD EPYC), summing to 14 min.", "r²SCAN relaxation, 3 runs (spin-polarised): from 3.4 min (13 atoms, 600 k-points, 4 steps) to 4.9 min (26 atoms, 144 k-points, 5 steps) on 16 vCPUs (AMD EPYC), summing to 12 min.", "r²SCAN single point with band energies (26 atoms, 300 k-points, bands at 111 k-points, spin-polarised): 5.0 min on 16 vCPUs (AMD EPYC).", "r²SCAN single point with density of states (26 atoms, 64 k-points, 512-point k-mesh for the density of states, spin-polarised): 1.9 min on 16 vCPUs (AMD EPYC).", "r²SCAN single point with density of states (26 atoms, 64 k-points, 512-point k-mesh for the density of states, spin-polarised): 4.7 min on 4 vCPUs (Intel Xeon).", "r²SCAN+SOC single point with density of states, 3 runs (26 atoms, 64 k-points, 512-point k-mesh for the density of states): 39 to 92 min each on 16 vCPUs, summing to 3.5 h.", "Together these used 66 vCPU-hours."]}}